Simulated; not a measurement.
{"formula": "Fe15GaGe4", "space_group": "P4/mmm", "property": "Bader charges", "method": {"name": "r²SCAN, with Bader's analysis of the density", "program": "our DFT code", "known_error": "In our tests on over 100 crystals, our DFT code's and VASP's mean charges of an element differed by 0.01 e in the median, and by about 0.3 e at most, in perchlorates, where our DFT code's match a calculation with all the electrons."}, "notes": ["Sites are numbered by element in the order of the structure's list, and are given only where an element's atoms differ by 0.05 e or more.", "A Bader charge is not an oxidation state: in a salt it's usually smaller, and in an alloy it also counts how the atoms share the space.", "Our own script averages the atoms' charges, and gives any maximum of the density on a bond between two like atoms of a non-metal or metalloid to those atoms.", "Electrons between the atoms, as in an electride, count as an atom's unless the density has a maximum there.", "The remaining notes are on the crystal's structure and ground state.", "r²SCAN can give a metal moments that are too large, or that the real one lacks, and can choose the wrong order."], "values": {"mean_charges_e": {"Fe": 0.13, "Ga": -0.11, "Ge": -0.48}, "charges_of_unlike_sites_e": {"Fe1": 0.06, "Fe2": 0.16, "Fe3": 0.14, "Fe4": 0.16, "Fe5": 0.1, "Fe6": 0.16}, "mean_basin_volumes_Å3": {"Fe": 11.4, "Ga": 13.1, "Ge": 15.0}}, "structure": {"cell": {"a": 3.659, "c": 18.276}, "sites": [["Fe", "1a", 0, 0, 0], ["Fe", "2e", 0, 0.5, 0.5], ["Fe", "2g", 0, 0, 0.1996], ["Fe", "2g", 0, 0, 0.3992], ["Fe", "4i", 0, 0.5, 0.0996], ["Fe", "4i", 0, 0.5, 0.2992], ["Ga", "1c", 0.5, 0.5, 0], ["Ge", "2h", 0.5, 0.5, 0.1992], ["Ge", "2h", 0.5, 0.5, 0.3996]], "relaxed_in": "r²SCAN", "starting_structure": "a calculated one from the Alexandria database"}, "ground_state": {"method": "r²SCAN", "program": "our DFT code", "energy_above_hull_meV_per_atom": 0, "magnetic_order": "ferromagnetic"}, "run_times": {"this_property": ["Our DFT code, r²SCAN single point with Bader charges (20 atoms, 900 k-points, spin-polarised): 1.8 min on 16 vCPUs (AMD EPYC)."]}}